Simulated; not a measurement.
{"formula": "Cu3O2(PO4)", "space_group": "Cmc2_1", "property": "altermagnetism and spin splitting", "method": {"name": "r²SCAN", "program": "dft", "known_error": "Its classing of a given order agreed with a second analysis for all 137 antiferromagnets in our tests, so it is as sure as the calculated order and structure."}, "notes": ["The remaining notes are on the crystal's structure and ground state.", "r²SCAN can choose the wrong magnetic order, or give one to a crystal that really has none."], "caution": "The crystal's structure or ground state is in some doubt; see the notes after the results.", "structure": {"cell": {"a": 7.934, "b": 11.407, "c": 5.094}, "sites": [["Cu", "4a", 0, 0.012, 0], ["Cu", "8b", 0.1871, 0.3755, 0.1061], ["P", "4a", 0, 0.3013, 0.5557], ["O", "4a", 0, 0.3293, 0.8549], ["O", "4a", 0, 0.4138, 0.3742], ["O", "8b", 0.1594, 0.2364, 0.4715], ["O", "8b", 0.1604, 0.0139, 0.7471]], "relaxed_in": "r²SCAN", "starting_structure": "a calculated one from the Alexandria database"}, "values": {"is_altermagnet": false, "largest_spin_moment_within_a_sphere_μB": 0.67, "best_other_order_less_best_altermagnet_meV_per_magnetic_atom": -4.2}, "ground_state": {"method": "r²SCAN", "program": "dft", "energy_above_hull_meV_per_atom": 72, "magnetic_order": "antiferromagnetic"}, "notes_on_the_results": {"notes": ["In the calculated order, spins are parallel out to 3.82 Å, and opposed in all of the Cu2–Cu2 pairs at 3.96 Å and in none at 4.83 Å. An element's sites are numbered as they come in the structure. The real crystal's pattern can be another.", "It isn't an altermagnet, since a translation takes one spin's atoms to the other's, which makes the two spins' bands the same at every k-point. Of the orders that were searched, the best altermagnet lies 4.2 meV per magnetic atom higher. That compares the best order of each sort on the structure and k-points of the search's rougher runs, and so leaves out what each gains by relaxing.", "The remaining notes are on the crystal's structure and ground state.", "Without a U, the gap in r²SCAN of a compound with moments on an open d shell can be several times too narrow."]}}